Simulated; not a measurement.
{"formula": "CsZrF5", "space_group": "P4/mmm", "property": "effective masses", "method": {"name": "r²SCAN without spin–orbit coupling or phonons, as the bare bands' conductivity masses, averaged over each edge's carriers at 300 K", "program": "The DFT code and BoltzTraP2 26.3.1"}, "notes": ["A carrier's mass is the harmonic mean over directions.", "The distance to the next band is the least at one k-point, among the states within 0.1 eV of the edge.", "Values are capped at 50 mₑ. A heavier mass is only rough, and the interpolation's noise can make it far too light.", "The remaining notes are on the crystal's structure and ground state.", "The gap of a halide in r²SCAN is typically 25 to 35% too narrow, by our tests."], "caution": "Some of these results are doubtful; see the notes after them.", "structure": {"cell": {"a": 6.043, "c": 4.188}, "sites": [["Cs", "1a", 0, 0, 0], ["Zr", "1d", 0.5, 0.5, 0.5], ["F", "1c", 0.5, 0.5, 0], ["F", "4k", 0.2679, 0.2679, 0.5]], "relaxed_in": "r²SCAN", "starting_structure": "a calculated one from the Alexandria database"}, "values": {"electron_mass_mₑ": 3.2, "electron_masses_by_direction_mₑ": {"in the ab plane": "over 50", "along c": 1.1}, "electron_density_of_states_mass_mₑ": 14, "effective_density_of_conduction_states_at_300_K_per_cm3": 1.4e+21, "conduction_bottom_at": "Γ", "distance_to_the_next_conduction_band_eV": 0.0, "hole_mass_mₑ": 6.5, "hole_masses_by_direction_mₑ": {"in the ab plane": 4.3, "along c": "over 50"}, "hole_density_of_states_mass_mₑ": 11, "effective_density_of_valence_states_at_300_K_per_cm3": 9.4e+20, "valence_top_at": "Z", "distance_to_the_next_valence_band_eV": 0.32}, "ground_state": {"method": "r²SCAN", "program": "dft", "energy_above_hull_meV_per_atom": 68, "magnetic_order": "none"}, "notes_on_the_results": {"notes": ["Electrons, whose edge lies at Γ: 62 mₑ in the ab plane and 1.10 along c, with a harmonic mean of 3.20. Their density-of-states mass, with all bands and valleys, is 14.3 mₑ. Two bands meet at the edge, to within 5 meV.", "The valence band comes within 0.02 eV of its top at Γ too.", "Holes, whose edge lies at Z: 4.32 mₑ in the ab plane and 4800 along c, with a harmonic mean of 6.48. Their band comes within 0.02 eV of that edge at Γ, where the gap counts as direct. Their density-of-states mass, with all bands and valleys, is 11.2 mₑ. At the edge's own wavevector, the next band lies 0.45 eV lower. Among the states within 0.1 eV of the edge, that vertical distance falls to about 0.32 eV.", "The remaining notes are on the crystal's structure and ground state.", "The crystal's relaxation began in space group Imma with 14 atoms in the primitive cell, and ended within 0.03 Å of the higher symmetry of space group P4/mmm.", "The crystal lies 68 meV per atom above another structure of this formula, one built by analogy with a form of CsTbF₅, in space group Cmce."], "on_the_method": {"known_error": "We have no test on bands as narrow as its electrons' and holes', whose masses depend strongly on the functional, and whose real carriers often hop as small polarons."}}, "run_times": {"this_property": ["r²SCAN single point with band energies, 3 runs (7 atoms, 54 k-points): from 10 s (bands at 45 k-points) to 18 s (bands at 196 k-points) on 4 vCPUs (Intel Xeon), summing to 41 s.", "r²SCAN single point with band energies, 2 runs (7 atoms, 54 k-points, bands at 320 k-points): 4 to 8 s each on 16 vCPUs.", "BoltzTraP2, band interpolation and Boltzmann transport (7 atoms, 5 bands, 334 irreducible k-points): 5 s on 4 vCPUs (Intel Xeon).", "Together these used 6.3 vCPU-minutes."]}}